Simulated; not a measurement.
{"step": "AlCl* → Al* + Cl*", "face": "NiAl(100)", "about": "Part of a network of reactions for the thermal atomic layer deposition of NiAl on itself. The slab was cut from the crystal at rev-vdW-DF2's lattice (a = 2.881 Å), and is 8.6 Å thick, with its lowest 57% of atoms held and Al outermost. In rev-vdW-DF2 its surface energy is 26% above that of the lowest face that was tried, (110), at chemical potentials midway between those of the film's equilibria with its two neighbouring solids. In rev-vdW-DF2's tests of this slab with Cl, CO and an adatom, a finer k-mesh than the energies' moved an energy of adsorption by up to 0.02 eV (1.4%), a wider cell (where the site was the same) by 0.007 eV (0.4%), and more held layers by 0.03 eV (1.9%), where the percentages are of those energies' mean size.", "method": "Plane-wave PAW DFT in our DFT code. rev-vdW-DF2 made the structures and vibrations, from starts that learned potentials proposed, and r²SCAN+rVV10, optB88-vdW and RPBE are single points on those structures. optB88-vdW is close kin to rev-vdW-DF2, so their agreement shows little, and RPBE has no dispersion, so it binds large fragments too weakly. A star marks what is adsorbed. Each fragment is alone in its cell on a clean face, where a film that grows is crowded and rough. Energies are electronic, with no zero-point energy unless they say so. The slab is Al48Ni36, with its lowest 48 atoms held, in a cell of 1.00 nm² by 25 Å, with a dipole correction. Its k-mesh is 2×2 shifted for structures and 3×3 shifted for energies, which are extrapolated from a Gaussian smearing of 0.2 eV. Each energy had a search for lower electronic states. rev-vdW-DF2's also tested for a magnet, and the other methods have spin only where it found one. Wavenumbers are with the slab held still, so by the reduced mass the stretch of a bond to one of its atoms is too low, by up to about half where that atom is much the lighter. Reactants and products are each at their lowest found, and apart, from runs that aren't among those timed here. Free molecules and solids were relaxed in rev-vdW-DF2 too, in cells and meshes of their own, and each method has one cutoff for them and the slab. Atoms count as bonded within 1.22 times the sum of their covalent radii plus 0.1 Å, and hollows of different stacking aren't told apart.", "search": "The learned potential PET-MAD began 18 scans and 40 guesses with the bonds half made, and refined the lowest, which it also tried at 24 other places. Another learned potential climbed from 32 copies of the lowest tops. DFT tried 2 of the lowest paths, and a lower one may exist. Moves between sites and conformers are taken to be faster than the step. One calculator jumped between all these structures, which is the likely cause of any warning on its trajectory's energy.", "known_errors": ["Against 15 barriers of small molecules on Ru, Rh, Ir and NiAl, derived from measurements (three are those of functionals that match molecular beams, one of them RPBE), the mean absolute error was 0.41 eV (46% of the mean size) in rev-vdW-DF2, 0.50 (55%) in r²SCAN+rVV10, 0.35 (39%) in optB88-vdW and 0.16 (18%) in RPBE. On average rev-vdW-DF2 put the 7 from the gas 0.56 eV (77%) too low, the 5 splittings on the surface 0.29 eV (31%) too low and the 3 recombinations 0.28 eV (22%) too high. In rev-vdW-DF2, 29 differences between them of over 0.2 eV (0.87 on average) were 58% off, and 86% had the right sign. So rev-vdW-DF2 missed our pass mark (0.2 eV and 25%, with differences under 50% off and 85% right in sign). RPBE met it. Trends between faces are barely tested. No measured case had a halogen, a precursor or a large ligand, or was on Mo or a silicide.", "In all 26 whole reactions that were checked against tabulated enthalpies (of metal halides, carbonyls and RuO₄), all four methods put the way from the gaseous precursor to the film too far uphill, by a mean 1.6 to 1.9 eV a molecule (47% to 57% of the mean size). Their spread doesn't show this error, and how it's shared among the steps is unknown.", "A random 162 steps were searched again on PET-MAD alone, about three times as hard and from another seed. In rev-vdW-DF2 its top was over 0.1 eV lower (about 14% of a typical barrier) in 24, and that much higher in 11. Only 10 of the lower ones were converged saddles that lead to the products, and those were at most 0.5 eV lower.", "As a test of the program alone, VASP made r²SCAN+rVV10 single points on the same structures for 1099 steps of smaller fragments without spin. Its barriers differed from our DFT code's by a mean 0.004 eV (0.6% of their mean size), and by at most 0.03."], "outcome": "The top is a saddle that was converged on DFT's forces, with a negative curvature along its mode. DFT relaxations from its two sides gave the structures before and after it. Those could stop at 0.05 eV/Å, so either may be a shelf and no true minimum.", "top_above_the_reactants_eV": {"rev-vdW-DF2": 0.47, "r²SCAN+rVV10": 0.57, "optB88-vdW": 0.5, "RPBE": 0.78, "range": "0.31 eV, 53% of their mean size (0.10 eV without RPBE)"}, "top_above_the_free_molecule_eV": {"rev-vdW-DF2": -2.17, "r²SCAN+rVV10": -2.5, "optB88-vdW": -2.13, "RPBE": -1.69, "range": "0.81 eV, 38% of their mean size (0.37 eV without RPBE)", "signs": "agree"}, "reaction_energy_eV": {"rev-vdW-DF2": -0.31, "r²SCAN+rVV10": -0.38, "optB88-vdW": -0.29, "RPBE": -0.03, "range": "0.35 eV, 139% of their mean size (0.09 eV without RPBE)", "signs": "too near zero to tell"}, "rates": {"about": "By transition-state theory, at kT/h over the highest in free energy of the top and the two sides, with no tunnelling, diffusion or count of equivalent paths. Where two fragments meet, a constant is per site, and is to be multiplied by both coverages. The adsorbate's atoms vibrate harmonically on a rigid slab, with imaginary modes and those under 50 cm⁻¹ raised to that, which understates the entropy of what is loosely bound.", "°C": [200, 300, 400], "forward": {"rev-vdW-DF2_zero_point_change_to_the_top_eV": -0.02, "rev-vdW-DF2_prefactor_over_the_top_at_300_°C_per_s": "1.5e+12", "log10_rate_constant_per_s": {"rev-vdW-DF2": [7.3, 8.2, 8.8], "r²SCAN+rVV10": [6.3, 7.3, 8.1], "optB88-vdW": [7.0, 7.9, 8.6], "RPBE": [4.0, 5.5, 6.5], "range": [3.3, 2.7, 2.3], "range_without_RPBE": [1.0, 0.9, 0.7]}}, "backward": {"rev-vdW-DF2_zero_point_change_to_the_top_eV": -0.01, "rev-vdW-DF2_prefactor_over_the_top_at_300_°C_per_s": "5.0e+12", "log10_rate_constant_per_s": {"rev-vdW-DF2": [4.5, 5.9, 6.9], "r²SCAN+rVV10": [2.7, 4.5, 5.7], "optB88-vdW": [4.4, 5.9, 6.9], "RPBE": [4.2, 5.7, 6.7], "range": [1.8, 1.4, 1.2], "range_without_RPBE": [1.8, 1.4, 1.2]}}, "from_the_gas": {"about": "Of an ideal gas that is trapped at every collision, and then either leaves or takes this step, on 15 sites a nm².", "collisions_per_site_and_s_at_10_Pa": [10000.0, 9300.0, 8600.0], "log10_chance_per_collision": {"rev-vdW-DF2": [0.0, 0.0, 0.0], "r²SCAN+rVV10": [0.0, 0.0, 0.0], "optB88-vdW": [0.0, 0.0, 0.0], "RPBE": [0.0, 0.0, 0.0], "range": [0.0, 0.0, 0.0], "range_without_RPBE": [0.0, 0.0, 0.0]}}}, "in_rev-vdW-DF2": {"apart": {"AlCl*": "Al to 4 Al", "Al*": "Al to 4 Al", "Cl*": "Cl to 2 Al"}, "along_the_path": {"before": {"eV_against_the_top_on_the_structures_mesh": -0.1, "parting_Al1–Cl2_Å": 2.4, "bonded": "Al to 4 Al; Cl to 1 Al"}, "top": {"eV_against_the_top_on_the_structures_mesh": 0.0, "parting_Al1–Cl2_Å": 3.07, "bonded": "Al to 4 Al; Cl to 1 Al"}, "after": {"eV_against_the_top_on_the_structures_mesh": -0.67, "parting_Al1–Cl2_Å": 4.61, "bonded": "Al to 4 Al; Cl to 1 Al"}}, "at_the_top": {"bonds_to_the_slab_Å": {"Al1–Al(s)": [2.6, 2.62, 2.63, 2.82], "Cl2–Al(s)": [2.28]}, "bader_charge_e": -0.73, "bader_charges_e": {"Al1": 0.11, "Cl2": -0.84}, "work_function_eV": {"clean": 4.22, "with_it": 4.46}, "largest_move_of_a_slab_atom_Å": 0.12, "wavenumbers_cm-1": "61i 59 173 199 211 242", "structure_Å": "Al1 0.00 0.00 1.76; Cl2 -2.93 -0.82 2.18; Al(s) -0.63 1.95 0.12; Al(s) 1.90 0.39 0.02; Al(s) -2.21 -0.42 0.06; Al(s) 0.19 -2.02 0.09"}}, "notes": ["No barrier was sought between the gas and its adsorbed state."], "run_times": ["a search for a fragment's poses with the learned potential PET-MAD (86 atoms): 149 s on 16 vCPUs (Intel Xeon).", "a search for a step's saddles with the learned potential PET-MAD (86 atoms): 432 s on 16 vCPUs (AMD EPYC).", "rev-vdW-DF2 search for a saddle and its ends in our DFT code, with the learned potential PET-MAD choosing the steps, 2 runs (86 atoms): 371 to 1,309 s each on 16 vCPUs (AMD EPYC, Intel Xeon).", "rev-vdW-DF2 relaxation of a slab in our DFT code (84 atoms): 53 s on 16 vCPUs (Intel Xeon).", "rev-vdW-DF2 single point on a slab in our DFT code, with a search for lower electronic states, 3 runs (84 to 86 atoms): 25 to 516 s each on 16 vCPUs (AMD EPYC, Intel Xeon).", "r²SCAN+rVV10 single point on a slab in our DFT code, with a search for lower electronic states, 2 runs (84 to 86 atoms): 109 to 214 s each on 16 vCPUs (AMD EPYC, Intel Xeon).", "optB88-vdW single point on a slab in our DFT code, with a search for lower electronic states, 2 runs (84 to 86 atoms): 37 to 51 s each on 16 vCPUs (AMD EPYC, Intel Xeon).", "RPBE single point on a slab in our DFT code, with a search for lower electronic states, 2 runs (84 to 86 atoms): 58 to 74 s each on 16 vCPUs (Intel Xeon).", "searches for saddles and their ends with a learned potential, and not DFT (86 atoms): 14 s on one shared H100.", "rev-vdW-DF2 force constants of an adsorbate by finite differences in our DFT code (86 atoms): 202 s on 16 vCPUs (AMD EPYC)."]}